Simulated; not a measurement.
{"formula": "V", "space_group": "Im-3m", "property": "relaxed structure and ground state", "method": {"name": "AM05", "program": "VASP 6.6.1", "in_general": "The crystal is relaxed with density functional theory in VASP, a plane-wave PAW code, using AM05, a GGA functional, with spin. DFT starts from a learned potential's guess (PET-MAD or PET-OMat) where that lies near the starting structure, and from the starting structure too where the guess goes far. A few collinear magnetic orders are tried wherever a moment survives, and the relaxation keeps the starting symmetry unless such an order lowers it. All this is at 0 K, for perfectly ordered crystals, without zero-point energy, spin–orbit coupling, a Hubbard U or long-range dispersion forces. VASP gives the energies, forces and stresses, and our own optimiser moves the atoms and the cell, with the stress corrected for the finite cutoff."}, "values": {"volume_Å3_per_atom": 12.93, "density_g_per_cm3": 6.54, "formation_energy_eV_per_atom": 0.0, "band_gap_eV": 0.0, "magnetic_order": "none"}, "structure": {"cell": {"a": 2.957}, "sites": [["V", "2a", 0, 0, 0]], "relaxed_in": "AM05", "starting_structure": "a measured one from the Crystallography Open Database", "before_relaxation": {"space_group": "Im-3m", "cell": {"a": 3.026}, "sites": [["V", "2a", 0, 0, 0]]}}, "measured": ["Measured at 300 K: a = 3.026 Å (Evans et al., Inorganic Chemistry, 2009; COD 4302557). The relaxed volume is 6.7% smaller."], "notes_on_the_results": {"notes": ["Relaxed V: space group Im-3m, 1 atom in the primitive cell, 12.93 Å³ per atom, 6.54 g/cm³", "Neighbours: V has 14 V (8 at 2.56 and 6 at 2.96 Å).", "Formation energy: 0.000 eV per atom, from bcc V (space group Im-3m).", "Magnetism: no moments. No lower state came from starting with parallel or opposed spins.", "Band gap (AM05): none, so it is a metal. The density of states at the Fermi level, averaged over about 0.1 eV, is 1.72 per eV per atom."]}, "run_times": {"this_calculation": ["VASP, AM05 single point, 7 runs (light settings): from 5 s (1 atom, 15×15×15 k-mesh) to 22 s (2 atoms, 2,048 k-points, spin-polarised) on 16 vCPUs, summing to 72 s.", "The learned potential PET-OMat, finite-difference Hessian to precondition DFT's relaxation, 2 runs (1 atom): 10 s each on 4 vCPUs (AMD EPYC).", "VASP, AM05 relaxation, 2 runs (1 atom, 3 steps): 17 s (16×16×16 k-mesh) and 23 s (21×21×21 k-mesh) on 16 vCPUs.", "VASP, AM05 single point with band energies (1 atom, 15×15×15 k-mesh, bands at 256 k-points): 9 s on 16 vCPUs (Intel Xeon).", "Together these used 34 vCPU-minutes."]}}